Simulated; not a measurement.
{"formula": "MoS2", "space_group": "P6_3/mmc", "property": "point defect", "of": {"defect": "Ir on Mo's site"}, "method": {"name": "HSE06 supercell at one k-point, with the atoms relaxed from where r²SCAN+rVV10 left them after a search in PBEsol, and corrected for its size, with r²SCAN+rVV10's changes of energy in a larger supercell of 114 atoms", "program": "VASP 6.6.1, with our DFT code for the band gap and the permittivities, and pydefect 0.10.1 for the correction", "known_error": "Twelve levels of V to Ni in five semiconductors, none an oxide or halide, lay 0.2 eV too near the valence band on average and up to 0.75; those tests had no larger supercell, no relaxation in the hybrid and no 4d or 5d guest. This method failed a later check on impurities of many sorts, though it would have passed without the cases in Ge. It missed 11 of 52 measured levels, and we allowed at most a fifth. With each missed one put at a band edge, it was off by 17% of the gap on average, and a guess of mid-gap by 24%. That leaves out 54 more, which it hadn't settled or hadn't been run for. Of the 33 in hosts other than Ge it missed 2, and was off by 9%, against that guess's 24%."}, "notes": ["Charges from +3 to −3 were calculated, in a supercell of 54 atoms whose images lie 9.5 Å apart. There, at one mean-value k-point, away from Γ, VASP relaxed 32 defect structures with PBEsol, and then, with r²SCAN+rVV10, the best at each charge that the defect held. A relaxation stops, often at its first step in the second functional, once it is predicted to gain under 4 meV more in the first or 8 meV in the second, and that gain is counted. One that runs out of steps may have up to 50 meV left. The size correction (after Kumagai and Oba) uses a static permittivity of 5.8 to 14.8 by axis.", "Where Ir has a partly filled d or f shell, its levels are less sure, since its starting structures and spins come from semilocal functionals, and a hybrid too can misplace such a shell.", "Each charge's spin was chosen at a k-point that splits degenerate levels, and in PBEsol unless another came close there, so a higher one may be the true one. Only the nearest neighbours are listed, so longer bonds may be left out.", "Spin–orbit coupling is left out, though it is strong in the 5d shell of Ir, so any level or spin that involves that shell is less sure."], "caution": "The crystal's structure or ground state is in some doubt; see the notes after the results.", "structure": {"cell": {"a": 3.173, "c": 12.435}, "sites": [["Mo", "2c", "1/3", "2/3", 0.25], ["S", "4f", "1/3", "2/3", 0.6249]], "relaxed_in": "r²SCAN+rVV10", "starting_structure": "a measured one from the Crystallography Open Database"}, "values": {"host_band_gap_eV": 1.45, "stable_charges": [1, 0, -1], "transition_levels": [{"charges": "+1/0", "above_valence_band_eV": 0.5, "below_conduction_band_eV": 0.96}, {"charges": "0/-1", "above_valence_band_eV": 0.87, "below_conduction_band_eV": 0.58}], "capture_of_a_carrier": {"charge_before": -1, "captures": "hole", "zero_phonon_line_eV": 0.87, "relaxation_energy_eV": 0.26, "mean_phonon_energy_meV": 17, "huang_rhys_factor": null, "classical_barrier_to_nonradiative_capture_eV": 0.36, "emission_peak_if_radiative_eV": 0.61, "emission_width_at_300_K_eV": 0.28}}, "ground_state": {"method": "r²SCAN+rVV10", "program": "our DFT code", "energy_above_hull_meV_per_atom": 0, "magnetic_order": "none"}, "notes_on_the_results": {"notes": ["VASP then relaxed the perfect cell and seven of the defect's structures in HSE06, on the same lattice but without dispersion forces. The perfect cell's atoms moved by up to 0.02 Å, which gained 0.19 eV, and the defect's structures were given the same moves beforehand. The valence-band top is the perfect cell's highest level, moved by r²SCAN's step from its k-point to the true top. The gap of 1.45 eV is HSE06's by our DFT code on r²SCAN's structure, less the 0.02 eV by which relaxing narrowed it at the cell's k-point.", "With r²SCAN+rVV10, VASP also relaxed the states that are stable or nearly so in a larger supercell, of 114 atoms whose images lie 13.8 Å apart, and corrected them likewise. That changed their energies by +0.21 eV at +2, +0.19 eV at +1, +0.13 eV at 0, +0.12 eV at −1 and +0.09 eV at −2. HSE06 wasn't run in that cell, and its energies at those charges are given the same changes.", "As the Fermi level rises through the gap, the defect's charge goes from +1 to 0, then −1. (+1/0) lies 0.50 eV above the valence-band top and 0.96 eV below the conduction-band bottom. (0/−1) lies 0.87 eV above the valence-band top and 0.58 eV below the conduction-band bottom.", "Counting from the valence-band top, the study from r²SCAN+rVV10's energies, in HSE06's gap of 1.47 eV on r²SCAN's structure, has (+1/0) at 0.58 eV; (0/−1) at 0.83 eV.", "At a charge of −1, it has 5 S at 2.28 to 2.40 Å and 1 Mo at 2.77 Å, where Mo had 6 S at 2.39 Å (of which 1 S is now 3.26 Å away), and lies 0.6 Å off the site. At a charge of 0, with one unpaired electron and 68% of the atoms' spin on two Mo and one Ir, it has 6 S at 2.33 to 2.38 Å, where Mo had 6 S at 2.39 Å, and lies 0.3 Å off the site. At a charge of +1, it has 6 S at 2.32 to 2.39 Å, where Mo had 6 S at 2.39 Å, and lies 0.3 Å off the site.", "In HSE06 some of the charge is in a band at a charge of +3, so that state is left out.", "The defect's own relaxation in HSE06 gained 0.01 eV at +2, 0.00 eV at +1, 0.00 eV at 0, 0.01 eV at −1, 0.01 eV at −2 and 0.01 eV at −3.", "At a charge of −1 the defect can capture a hole from the valence-band top, which frees 0.87 eV. The atoms then move, by 12.3 amu^½ Å in mass-weighted distance, and give 0.26 eV to phonons, so the emission peaks at 0.61 eV. By the forces that set off that motion, the phonons' mean energy is 17 meV, and so the Huang–Rhys factor is 15. That makes the band 0.16 eV wide at half its height in the cold, and 0.28 eV at 300 K. The two states' parabolas cross 0.36 eV up, which is the classical barrier to capture without light. Any error in HSE06's gap passes into these energies. Stiff modes rule the phonons' mean energy, and far softer ones the atoms' motion, so that Huang–Rhys factor can't be trusted. This isn't the light of a transition within Ir's own d or f shells, which wasn't calculated. In our one test, HSE06 put the emission of C in GaN 0.6 eV too low.", "The functionals r²SCAN+rVV10, HSE06 and DD-RSH-CAM agree that this defect can turn positive (a donor level) or negative (an acceptor level), and that it is stable at a charge of +1, 0 and −1. A level counts here however deep it is, and needn't dope the crystal. Further charges may be stable in DD-RSH-CAM. Of the levels that can be compared, (+1/0) differs most: r²SCAN+rVV10, HSE06 and DD-RSH-CAM put it 39%, 34% and 32% of the way up their gaps, and differ by 7% of the gap. These results aren't independent: each hybrid starts from r²SCAN+rVV10's structures and spins and tries no other charge, and r²SCAN+rVV10 takes HSE06's band edges.", "Across a series of dopants on Mo's site in this crystal, r²SCAN+rVV10, HSE06 and DD-RSH-CAM agree on the trend of the levels that all three give as values. Among 20 dopants, 224 pairs of those levels have the same charges and lie at least 5% of the gap apart in some functional, and all three put 224 of these pairs in the same order. That leaves out any level that one of them doesn't settle, on which they may agree less. On whether a dopant can turn positive, negative, both or neither anywhere in the gap, they agree for 19 of the 20 whose stable charges all three give.", "The remaining notes are on the crystal's structure and ground state.", "At its size, the gap in r²SCAN+rVV10 is typically 20 to 40% too narrow, by our tests, and can be under half the real one."]}, "run_times": {"this_property": ["Our DFT code, r²SCAN single point, 2 runs (6 atoms): 4 s (98 k-points) and 9 s (432 k-points) on 4 vCPUs (Intel Xeon).", "Our DFT code, r²SCAN single point with band energies, 4 runs (6 atoms): from 7 s (98 k-points, bands at 8 k-points) to 11 s (98 k-points, bands at 79 k-points) on 4 vCPUs (Intel Xeon), summing to 34 s.", "Our DFT code, HSE06 single point with band energies (6 atoms, 243 k-points, bands at 4 k-points): 47 s on 16 vCPUs (Intel Xeon).", "Our DFT code, r²SCAN DFPT Γ-point phonons, permittivity and Born charges with their ground state (6 atoms, 243 k-points, further k-points of its own for the field's response): 12 s on 16 vCPUs (Intel Xeon).", "pydefect, finite-size charge corrections, 58 runs: 2 to 4 s each on 4 vCPUs, summing to 2.2 min.", "Its runs, timed or not, include those on the perfect crystal, and the semilocal search for the defect's structures."]}}